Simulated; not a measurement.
{"film": "amorphous In–Ga–Zn oxide (In:Ga:Zn = 3:1:2)", "defect": "one added H", "method": "Plane-wave PAW DFT in VASP 6.6.1, with the potentials In_d, Ga_d_GW, Zn, O and H, at 450 eV, in a periodic amorphous cell of about 72 metal atoms, made self-consistent at the one k-point (¼, ¼, ¼). Each run begins with a rough one in PBEsol, which in a charged cell gives a BRMIX warning, as it starts from neutral atoms. Every run is a single point at a structure that r²SCAN relaxed in our DFT code, in a cell that a learned potential had quenched. A defect's structure is a minimum from a search about one site. It needn't be the lowest there, nor its charge the stable one. The cell has one defect for about 100 O, and a uniform background cancels any charge. Its O are matched to the perfect film's by the least movement, which also names any vacant site, and a distance from the defect is from the nearest of that site and its H. r²SCAN and LAK are meta-GGAs, and HSE06 is a screened hybrid. A shift is a core electron's binding energy, as XPS sees it, less its element's mean in the perfect cell. An initial-state shift has no hole, and is that of the depth of r²SCAN's 1s level, for the metals too. A shift with the hole comes from the cost in total energy of taking an electron from one atom's O 1s, In 3d, Ga 2p or Zn 2p shell and out of the cell, while the valence electrons relax, without spin, and the atoms and the other core electrons are held. That cost less the 1s level's depth is set against its mean over eight O, or two atoms of that metal, drawn at random from the perfect cell, and the difference is added to the initial-state shift. A defect's cell is aligned with the perfect one on the levels of the half of the atoms that lie furthest from the defect. The atoms described are any hydroxyl's O, the nearest metal to any H on metal and, where electrons are trapped, the nearby metal or pair of metals whose spheres gain most s electrons in r²SCAN. Beside an H, those must also match the metals that hold the electrons in our DFT code. If that leaves no O or no metal, the most changed one is added, which is that within 4 Å whose 1s level the defect moves most, up or down. In, Ga and Zn count as bonded to O within 2.65, 2.35 and 2.5 Å, and to H within 2.45, 2.2 and 2.25, and H to O within 1.3.", "film's_making": "The film is modelled by 7 cubic, periodic and stoichiometric cells of 168 atoms, with no surface and no hydrogen of their own. A learned potential cooled each from a melt, at 10 K/ps from 1,900 to 700 K, at no pressure. 1 more of this film's cells was dropped for beginning to crystallise. r²SCAN relaxed the cells to zero pressure, though a cube keeps a shear stress of about 1 GPa, and aged them: it put a vacancy (neutral, and +2) or a proton at each O, or a hydride beside each metal atom, relaxed, undid that and relaxed again, and kept any form that was over 0.04 eV lower with no O–O or metal–metal bond. A wider search can still find lower ones. A sputtered or ALD film isn't made so, and its structure may differ.", "known_errors": "An initial-state shift can have the wrong sign beside a defect: in our first 450 or so defects, r²SCAN's hole added 0.4 to 1.0 eV at a hydroxyl, and took 0.3 to 1.0 eV from a metal with trapped electrons, 0.2 ± 0.1 from a hydride's metal and 0.1 ± 0.2 from an O beside a vacancy. Beside a charged defect that was alone, with no free carriers, the shifts would be roughly 0.2 eV higher for each positive charge and lower for each negative one, which can be 100% of them, and that isn't added. The few drawn atoms leave the zero of the shifts with a hole unsure by about 0.04 eV, or 8% of a shift of 0.5 eV. In five defects' cells, a cutoff of 600 eV or four k-points moved r²SCAN's shifts by at most 0.01 eV, or 2% of their mean size. Between gases, such shifts were within about 5% of those of PySCF with all electrons, though each metal had only two or three gases. No larger cell was tried, and no second code has repeated a film.", "lab_check": "Against hydroxyls' measured O 1s shifts in eight crystalline hydroxides and oxyhydroxides, r²SCAN's were 14% (0.16 eV) off on average, mostly too small, which passes our bar of 25%. LAK's and HSE06's were 12% off. In amorphous InGaZnO₄, ZnGa₂O₄ and ZnAl₂O₄, seven separations of O 1s from a metal's line, less the same in that metal's own oxide, were 92% (0.23 eV) off in r²SCAN, which misses that bar, though the sources themselves scatter by 0.1 to 0.3 eV. The shifts of metal–metal bonds in GaSe and InSe had the right sign and were 33% too small, but are too few for a test. No shift at a vacancy or a hydride was checked.", "series": "XPS shifts: added H atoms in amorphous In–Ga–Zn oxide (In:Ga:Zn = 3:1:2)", "cell": {"name": "cell 2, site 140", "atoms_with_no_defect": "In36 Ga12 Zn24 O96", "side_Å": 12.87, "film's_density_g/cm³": 6.19}, "charge": "+1", "hydrogen_is": "a hydroxyl", "atoms_within_4_Å_of_the_defect_or_described_below,_by_their_numbers_in_this_cell,_xyz_in_Å": "H 168: 0.00 0.00 0.00; O 149: -0.35 0.76 0.56; O 106: 0.49 -1.13 -0.90; Zn 67: -2.26 0.39 0.06; Zn 48: 0.78 0.28 2.19; Zn 64: 1.00 2.32 0.31; In 0: 0.28 0.38 -2.53; In 35: 2.49 -0.92 -0.25; O 121: 2.31 0.81 1.09; O 77: -1.80 0.13 -2.19; In 12: -0.79 -2.71 -0.39; O 128: -2.37 -1.61 0.57; O 140: 1.11 2.19 -1.66; O 105: 0.18 -1.31 2.95; O 87: 2.63 0.08 -2.09; O 162: -2.74 1.54 1.80; O 153: 2.30 -2.62 1.14; O 135: -0.01 1.78 3.25; O 130: -0.70 3.56 0.79; Ga 39: -1.34 2.64 2.25; In 21: -1.74 -2.19 2.66; O 79: -3.30 1.91 -0.82", "atoms": [{"line": "O 1s of atom 149", "is": "a hydroxyl's O", "neighbours_(and_how_many_O_each_metal_has)": "Zn at 2.01 Å (5 O), Zn at 2.04 Å (4 O), Zn at 2.08 Å (5 O); H at 1.007 Å", "from_the_defect_Å": 1.01, "in_the_perfect_film": "Zn at 1.97 Å (4 O), Zn at 1.99 Å (5 O), Zn at 2.00 Å (4 O), Ga at 2.04 Å (5 O)", "moved_from_there_Å": 0.39, "initial-state_shift_in_r²SCAN_eV": 0.11, "of_which_the_change_from_the_perfect_film_eV": 0.79, "shift_with_the_hole_eV": {"r²SCAN": 0.76, "LAK": 0.85, "HSE06": 0.74}}, {"line": "Ga 2p of atom 39", "is": "the most changed metal within 4 Å", "neighbours": "O at 1.84, 1.84, 1.87 and 1.87 Å; nearest metal Zn at 2.86 Å", "from_the_defect_Å": 3.72, "in_the_perfect_film": "O at 1.84, 1.86, 1.91, 2.04 and 2.10 Å; nearest metal Zn at 2.93 Å", "moved_from_there_Å": 0.32, "initial-state_shift_in_r²SCAN_eV": 0.0, "of_which_the_change_from_the_perfect_film_eV": 0.36, "shift_with_the_hole_eV": {"r²SCAN": -0.02, "LAK": -0.02, "HSE06": -0.03}}], "other_atoms_within_4_Å": {"columns": "the atom (and its neighbours), its distance from the defect in Å, its initial-state shift in r²SCAN, and the change in that from the perfect film, in eV", "rows": ["O 106 (In3, was In4) 1.53 -0.16 0.06", "Zn 67 (5 O) 2.29 -0.17 0.08", "Zn 48 (4 O) 2.35 0.18 0.23", "Zn 64 (5 O, was 4 O) 2.54 -0.09 0.01", "In 0 (6 O) 2.57 -0.13 -0.34", "In 35 (6 O) 2.66 -0.18 0.07", "O 121 (In2Zn2) 2.68 0.24 0.11", "O 77 (InGaZn2) 2.83 -0.35 -0.24", "In 12 (5 O) 2.85 0.00 0.01", "O 128 (In3Zn) 2.92 0.20 -0.02", "O 140 (InGa2Zn) 2.96 0.24 -0.09", "O 105 (In2Zn) 3.23 -0.34 -0.03", "O 87 (In2GaZn) 3.36 -0.20 0.07", "O 162 (InGaZn2) 3.62 -0.11 0.27", "O 153 (In2Ga) 3.67 0.17 0.12", "O 135 (InGaZn2) 3.71 0.52 0.28", "O 130 (In2GaZn, was In2Ga) 3.72 0.22 0.63", "In 21 (6 O, was 5 O) 3.86 -0.04 -0.14", "O 79 (InGaZn) 3.90 -0.19 0.11"]}, "initial-state_shifts_in_r²SCAN_of_the_cell's_95_O_other_than_a_hydroxyl's": {"mean_change_from_the_perfect_film_of_the_12_within_4_Å_eV": 0.11, "greatest_eV": {"here": 1.1, "at_the_same_sites_in_the_perfect_film": 1.02}, "number_over_+0.8_eV": {"here": 1, "at_the_same_sites_in_the_perfect_film": 1}}, "rough_addition_to_the_shifts_beside_the_defect_if_it_were_alone,_with_no_background_or_free_carriers,_as_a_point_charge_in_the_film's_calculated_static_permittivity_eV": 0.19, "mean_seconds_for_one_hole_on_16_vCPUs,_with_the_last_two_starting_from_r²SCAN's_orbitals": {"the start in PBEsol": 222, "r²SCAN": 348, "LAK": 468, "HSE06": 2509}, "run_times": ["r²SCAN ground state, with core levels and field gradients, in VASP, 2 runs (168 to 169 atoms): 549 to 850 s each on 16 vCPUs (AMD EPYC).", "single points with a core hole in r²SCAN, then LAK, then HSE06, in VASP, 2 runs (169 atoms): 3,108 to 3,987 s each on 16 vCPUs (AMD EPYC, Intel Xeon).", "LAK ground state, with core levels and field gradients, in VASP (169 atoms): 1,022 s on 16 vCPUs (AMD EPYC).", "HSE06 ground state, with core levels and field gradients, in VASP (169 atoms): 2,683 s on 16 vCPUs (Intel Xeon)."]}